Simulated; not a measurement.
{"formula": "BaPtSb", "space_group": "I4_1md", "property": "Bader charges", "method": {"name": "r²SCAN+rVV10, with Bader's analysis of the density", "program": "our DFT code", "known_error": "In our tests on over 100 crystals, our DFT code's and VASP's mean charges of an element differed by 0.01 e in the median, and by about 0.3 e at most, in perchlorates, where our DFT code's match a calculation with all the electrons."}, "notes": ["A Bader charge is not an oxidation state: in a salt it's usually smaller, and in an alloy it also counts how the atoms share the space.", "Our own script averages the atoms' charges, and gives any maximum of the density on a bond between two like atoms of a non-metal or metalloid to those atoms.", "Electrons between the atoms, as in an electride, count as an atom's unless the density has a maximum there.", "The values leave out spin–orbit coupling."], "structure": {"cell": {"a": 4.659, "c": 15.854}, "sites": [["Ba", "4a", 0, 0, 0], ["Pt", "4a", 0, 0, 0.414], ["Sb", "4a", 0, 0, 0.5814]], "relaxed_in": "r²SCAN+rVV10", "starting_structure": "a calculated one from the Alexandria database"}, "values": {"mean_charges_e": {"Ba": 1.32, "Pt": -1.07, "Sb": -0.25}, "mean_basin_volumes_Å3": {"Ba": 26.3, "Pt": 30.0, "Sb": 29.8}}, "ground_state": {"method": "r²SCAN+rVV10", "program": "our DFT code", "energy_above_hull_meV_per_atom": 0, "magnetic_order": "none"}, "run_times": {"this_property": ["Our DFT code, r²SCAN+rVV10 single point with Bader charges (6 atoms, 512 k-points): 28 s on 4 vCPUs (AMD EPYC)."]}}